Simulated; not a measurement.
{"formula": "Ti2Mn2RhIrSi2", "space_group": "P-4m2", "property": "orbital make-up of the electronic states", "method": {"name": "r²SCAN, with Löwdin's projections of the states", "program": "our DFT code", "known_error": "In our tests on 61 crystals, our DFT code and VASP agreed within 0.05 eV on a centre and 1 point on a share nine times in ten, but another choice of orbitals often changes a share by 10 to 60% of itself, and typically moves a centre by 0.1 eV, or by 0.3 for an early metal's d and 0.7 for a metal's p."}, "notes": ["Our DFT code projects the states on free atoms' orbitals, made orthogonal by Löwdin's method, and our own script averages over energy, so counts and shares are approximate.", "A shell's centre is the mean energy of the middle 80% of its filled states, over all its element's atoms, and its marks are the means around their 10% and 90% points. Its count includes its share of the bonds, so a formally empty shell has one too.", "Energies are from the valence-band top, and states are counted down to −12 eV, or −17 for Ti 3d and Si 3p. A shell may have gaps between its marks, so its centre is a mean and needn't be a level. Weight in a distant band can pull a mark far out, and the centre too.", "The shares of the highest filled and the lowest empty state are means over any states that are degenerate with them. Those within 0.3 eV can differ, since a flatter band nearby can outweigh that state.", "The rest of the states lies in shells that aren't named, such as most elements' outer s, or in no orbital, as between the atoms. Most metals' empty p shells aren't projected on, so their neighbours' counts and shares take in part of that weight.", "These states are calculated without spin–orbit coupling, which would split Ir 5d.", "The remaining notes are on the crystal's structure and ground state.", "In an intermetallic compound, boride, carbide or silicide of a transition metal, the gap in r²SCAN can be too wide as well as too narrow."], "values": {"filled_shells": {"Ti 3d": {"electrons_per_atom": 2.9, "centre_eV": -2.87, "lower_mark_eV": -6.2, "upper_mark_eV": -1.0}, "Mn 3d": {"electrons_per_atom": 6.2, "centre_eV": -1.43, "lower_mark_eV": -4.0, "upper_mark_eV": -0.7}, "Rh 4d": {"electrons_per_atom": 8.3, "centre_eV": -4.04, "lower_mark_eV": -5.9, "upper_mark_eV": -2.0}, "Ir 5d": {"electrons_per_atom": 8.0, "centre_eV": -4.26, "lower_mark_eV": -6.3, "upper_mark_eV": -1.9}, "Si 3p": {"electrons_per_atom": 3.0, "centre_eV": -4.73, "lower_mark_eV": -6.8, "upper_mark_eV": -2.0}}, "shares_within_0.3_eV_of_the_valence_band_top_percent": {"Mn 3d": 50, "Ti 3d": 19, "Ir 5d": 11, "Rh 4d": 7, "Si 3p": 3, "the rest": 10}, "shares_within_0.3_eV_of_the_conduction_band_bottom_percent": {"Ti 3d": 36, "Mn 3d": 28, "Rh 4d": 25, "Si 3p": 4, "Ir 5d": 1, "the rest": 6}, "shares_of_the_highest_filled_state_percent": {"Mn 3d": 40, "Ti 3d": 27, "Ir 5d": 11, "Rh 4d": 6, "Si 3p": 2, "the rest": 13}, "shares_of_the_lowest_empty_state_percent": {"Ti 3d": 95, "the rest": 5}}, "structure": {"cell": {"a": 4.149, "c": 5.868}, "sites": [["Ti", "2g", 0, 0.5, 0.2479], ["Mn", "1a", 0, 0, 0], ["Mn", "1c", 0.5, 0.5, 0.5], ["Rh", "1b", 0.5, 0.5, 0], ["Ir", "1d", 0, 0, 0.5], ["Si", "2g", 0, 0.5, 0.7499]], "relaxed_in": "r²SCAN", "starting_structure": "a calculated one from the Open Quantum Materials Database"}, "ground_state": {"method": "r²SCAN", "program": "our DFT code", "energy_above_hull_meV_per_atom": 73, "magnetic_order": "none"}, "run_times": {"this_property": ["Our DFT code, r²SCAN single point with density of states (8 atoms, 245 k-points, 1,960-point k-mesh for the density of states): 49 s on 4 vCPUs (AMD EPYC)."]}}